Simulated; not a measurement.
{"formula": "KMoO2(PO4)", "space_group": "Fddd", "property": "electric field gradients and quadrupole couplings", "method": {"name": "r²SCAN", "program": "dft", "known_error": "In our tests on 74 crystals, 83 quadrupole couplings of various elements lay typically 10% from the measured ones, and within 25% four times in five, though small ones can be far off."}, "notes": ["The gradients are for atoms at rest. Vzz is the tensor's principal value of largest size. A coupling is the size of eQVzz/h, for the isotope's tabulated quadrupole moment Q (Stone, IAEA, INDC(NDS)-0833, 2021). A site's number counts its element's sites in the structure's order.", "The remaining notes are on the crystal's structure and ground state.", "In a wide-gap oxide of Ti, V, Nb, Ta, Mo or W, the gap in r²SCAN is typically 0 to 15% below the measured edge of absorption, by our tests."], "caution": "Some of these results are doubtful; see the notes after them.", "values": {"sites": {"K": {"Vzz_1e21_V_per_m2": -1.87, "asymmetry": 0.01, "Vzz_axis": "towards a neighbouring O", "isotope": "39K", "quadrupole_coupling_size_MHz": 2.73, "highest_NQR_line_MHz": 1.37}, "Mo": {"Vzz_1e21_V_per_m2": -6.93, "asymmetry": 0.94, "isotope": "95Mo", "quadrupole_coupling_size_MHz": 3.69, "highest_NQR_line_MHz": 0.985}, "P": {"Vzz_1e21_V_per_m2": 2.64, "asymmetry": 0.96}, "O1": {"Vzz_1e21_V_per_m2": 10.4, "asymmetry": 0.25, "isotope": "17O", "quadrupole_coupling_size_MHz": 6.43, "highest_NQR_line_MHz": 1.9}, "O2": {"Vzz_1e21_V_per_m2": 8.95, "asymmetry": 0.29, "isotope": "17O", "quadrupole_coupling_size_MHz": 5.54, "highest_NQR_line_MHz": 1.63}, "O3": {"Vzz_1e21_V_per_m2": 6.7, "asymmetry": 0.11, "isotope": "17O", "quadrupole_coupling_size_MHz": 4.15, "highest_NQR_line_MHz": 1.24}}}, "structure": {"origin_choice": 2, "cell": {"a": 11.142, "b": 12.373, "c": 15.503}, "sites": [["K", "16e", 0.3444, 0.125, 0.125], ["Mo", "16f", 0.125, 0.4029, 0.125], ["P", "16g", 0.125, 0.125, 0.4908], ["O", "32h", 0.0337, 0.0683, 0.4294], ["O", "32h", 0.0627, 0.0387, 0.7061], ["O", "32h", 0.0781, 0.3158, 0.2027]], "relaxed_in": "r²SCAN", "starting_structure": "a calculated one from the Materials Project"}, "ground_state": {"method": "r²SCAN", "program": "dft", "energy_above_hull_meV_per_atom": 0, "magnetic_order": "none"}, "notes_on_the_results": {"notes": ["Among the atoms of K, Vzz lies along 2 different directions.", "Where the asymmetry is near 1, Vzz's sign and axis say little."]}, "run_times": {"this_property": ["r²SCAN single point with electric field gradients (36 atoms, 75 k-points): 16 s on 16 vCPUs (AMD EPYC)."]}}